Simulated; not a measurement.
{"formula": "Nb5Ru6Cu", "space_group": "Immm", "property": "Mössbauer parameters", "of": {"nucleus": "99Ru"}, "method": {"name": "r²SCAN", "program": "dft", "known_error": "In our tests its isomer shifts missed 11 measured ones by 0.06 mm/s on average, of a range of 1.9."}, "notes": ["The parameters are for atoms at rest. Velocities are for the γ ray of 89.4 keV. The coupling is eQVzz, for the excited level's tabulated quadrupole moment Q of +231 mb (Stone, IAEA, INDC(NDS)-0833, 2021). A site's number counts its element's sites in the structure's order.", "The isomer shift is against Ru metal, from the density at the nucleus by a straight line that is fitted to the measured shifts of 11 sites. Four of those are complex ions, which we calculated in salts of our own choice. We haven't compared this nucleus's calculated couplings with measured ones.", "Where the asymmetry is near 1, the signs and Vzz's axis say little."], "structure": {"cell": {"a": 4.412, "b": 6.278, "c": 13.205}, "sites": [["Nb", "2a", 0, 0, 0], ["Nb", "4i", 0, 0, 0.3413], ["Nb", "4j", 0.5, 0, 0.1636], ["Ru", "4h", 0, 0.2493, 0.5], ["Ru", "8l", 0, 0.2502, 0.1695], ["Cu", "2d", 0.5, 0, 0.5]], "relaxed_in": "r²SCAN", "starting_structure": "a calculated one from the Alexandria database"}, "values": {"sites": {"Ru1": {"isomer_shift_mm_per_s": -0.06, "quadrupole_coupling_mm_per_s": 0.32, "Vzz_1e21_V_per_m2": 4.15, "asymmetry": 0.88, "Vzz_axis": "along c"}, "Ru2": {"isomer_shift_mm_per_s": -0.04, "quadrupole_coupling_mm_per_s": -0.2, "Vzz_1e21_V_per_m2": -2.63, "asymmetry": 0.84, "Vzz_axis": "along its bonds to Cu and Nb"}}, "mean_isomer_shift_mm_per_s": -0.05}, "ground_state": {"method": "r²SCAN", "program": "dft", "energy_above_hull_meV_per_atom": 35, "magnetic_order": "none"}, "notes_on_the_results": {"notes": ["By Löwdin's projections, Ru1's d orbitals hold 7.37 electrons, and dxy + dx²−y² − (dxz + dyz)/2 − dz² is +0.06, with z along the axis of Vzz; Ru2's d orbitals hold 7.32 electrons, and dxy + dx²−y² − (dxz + dyz)/2 − dz² is −0.06, with z along the axis of Vzz. These counts move charge from anions to cations, so they compare only between sites with like neighbours, and to about 0.03 electron. A positive imbalance makes Vzz more positive, but uneven p orbitals, which aren't counted, often outweigh it."]}, "run_times": {"this_property": ["r²SCAN single point with electric field gradients (12 atoms, 1,080 k-points): 20 s on 16 vCPUs (AMD EPYC).", "r²SCAN single point with electric field gradients (12 atoms, 480 k-points): 68 s on 4 vCPUs (Intel Xeon).", "r²SCAN single point (12 atoms, 480 k-points): 93 s on 4 vCPUs (Intel Xeon).", "Together these used 16 vCPU-minutes."]}}